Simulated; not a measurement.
{"formula": "WMo2Te2Se4", "space_group": "P3m1", "property": "Bader charges", "method": {"name": "r²SCAN+rVV10, with Bader's analysis of the density", "program": "our DFT code", "known_error": "In our tests on over 100 crystals, our DFT code's and VASP's mean charges of an element differed by 0.01 e in the median, and by about 0.3 e at most, in perchlorates, where our DFT code's match a calculation with all the electrons."}, "notes": ["Sites are numbered by element in the order of the structure's list, and are given only where an element's atoms differ by 0.05 e or more.", "A Bader charge is not an oxidation state: in a salt it's usually smaller, and in an alloy it also counts how the atoms share the space.", "Our own script averages the atoms' charges, and gives any maximum of the density on a bond between two like atoms of a non-metal or metalloid to those atoms.", "The values leave out spin–orbit coupling.", "The remaining notes are on the crystal's structure and ground state.", "Without spin–orbit coupling, a narrow gap in r²SCAN+rVV10 of a compound of Sb, Te, Hg or Tl can be too wide as well as too narrow."], "structure": {"cell": {"a": 3.375, "c": 20.889}, "sites": [["W", "1a", 0, 0, 0], ["Mo", "1a", 0, 0, 0.3604], ["Mo", "1b", "1/3", "2/3", 0.689], ["Te", "1b", "1/3", "2/3", 0.2714], ["Te", "1b", "1/3", "2/3", 0.4494], ["Se", "1a", 0, 0, 0.6107], ["Se", "1a", 0, 0, 0.7673], ["Se", "1b", "1/3", "2/3", 0.0785], ["Se", "1b", "1/3", "2/3", 0.9215]], "relaxed_in": "r²SCAN+rVV10", "starting_structure": "a calculated one from the Alexandria database"}, "values": {"mean_charges_e": {"W": 1.2, "Mo": 0.85, "Te": -0.3, "Se": -0.58}, "charges_of_unlike_sites_e": {"Mo1": 0.62, "Mo2": 1.08, "Se1": -0.56, "Se2": -0.54, "Se3": -0.6, "Se4": -0.6}, "mean_basin_volumes_Å3": {"W": 14.7, "Mo": 14.8, "Te": 29.9, "Se": 25.5}}, "ground_state": {"method": "r²SCAN+rVV10", "program": "our DFT code", "energy_above_hull_meV_per_atom": 39, "magnetic_order": "none"}, "run_times": {"this_property": ["Our DFT code, r²SCAN+rVV10 single point with Bader charges (9 atoms, 242 k-points): 35 s on 4 vCPUs (AMD EPYC)."]}}